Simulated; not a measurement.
{"formula": "TlPbNpCl6", "space_group": "P-31c", "property": "magnetic ordering temperature, exchange couplings and magnons", "method": {"name": "r²SCAN+U (U = 1 eV on Np) fit to collinear orders' energies, with a classical Monte Carlo", "program": "The DFT code and UppASD 6.0.2", "known_error": "Our tests had too few crystals with such spins to give its error."}, "notes": ["These values belong to the calculated collinear order, which may well not be the real one, and another order would have others.", "The couplings are from the energies of collinear orders, with the relaxed crystal held. 9 runs were made, in cells of up to 36 atoms. The k-meshes have 9 to 18 points.", "The remaining notes are on the crystal's structure and ground state.", "The ground state's moments on neptunium are the spins alone, without the orbital moments that spin–orbit coupling brings. The real moments on neptunium, and their order, may be quite different, or they may vanish.", "With spin–orbit coupling a gap in r²SCAN+U is usually too narrow, so it needn't be nearer the real one than the gap without.", "r²SCAN+U can choose the wrong magnetic order, or give one to a crystal that really has none."], "caution": "Some of these results are doubtful; see the notes after them.", "structure": {"cell": {"a": 7.407, "c": 13.298}, "sites": [["Tl", "2b", 0, 0, 0], ["Pb", "2c", "1/3", "2/3", 0.25], ["Np", "2d", "2/3", "1/3", 0.25], ["Cl", "12i", 0.0144, 0.3741, 0.6317]], "relaxed_in": "r²SCAN+U (U = 1 eV on Np)", "starting_structure": "a calculated one from the Alexandria database"}, "values": {"curie_temperature_K": null}, "ground_state": {"method": "r²SCAN+U", "program": "dft", "energy_above_hull_meV_per_atom": 60, "magnetic_order": "ferromagnetic", "kind_of_order_is_decided_in_this_method": false}, "notes_on_the_results": {"notes": ["The fit is too poor for any of the figures below to be given as a value. Such a misfit comes from couplings of more than two spins, from orbitals that are filled differently in different orders, or from longer couplings than could be fitted.", "They are fitted to E = −Σ J e·e over pairs of unit vectors, so a positive J favours parallel spins. There are 2 couplings, out to 7.9 Å, which take in those of longer bonds. Of the couplings, 1 is too small to tell from none, and taken as none. The fit misses the energies by 0.01 meV per spin, where those energies span 0.05 meV per spin. The spins are Np 4.0 μB, by the orders' net moments. Spin–orbit coupling is left out, and the functional describes the f moments of Np badly, so what follows may be far from the truth.", "No coupling reaches 0.01 meV, so its spins are as good as free, and there are no values.", "The remaining notes are on the crystal's structure and ground state.", "The magnetic order is undecided, since the lowest states are too close to rank with confidence. The spins lie 7.4 Å or more apart and hardly couple, so they would be paramagnetic at all but the lowest temperatures."]}, "run_times": {"this_property": ["r²SCAN+U single point, 2 runs (18 atoms, 18 k-points, spin-polarised): 49 s to 2.2 min each on 4 vCPUs (Intel Xeon).", "r²SCAN+U single point, 7 runs (36 atoms, spin-polarised): from 20 s (9 k-points) to 2.7 min (12 k-points) on 16 vCPUs, summing to 7.8 min.", "Together these used 2.3 vCPU-hours."]}}